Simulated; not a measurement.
{"formula": "Hf3Fe2Pd2As4", "space_group": "Pm", "property": "Bader charges", "method": {"name": "r²SCAN, with Bader's analysis of the density", "program": "our DFT code", "known_error": "In our tests on over 100 crystals, our DFT code's and VASP's mean charges of an element differed by 0.01 e in the median, and by about 0.3 e at most, in perchlorates, where our DFT code's match a calculation with all the electrons."}, "notes": ["Sites are numbered by element in the order of the structure's list, and are given only where an element's atoms differ by 0.05 e or more.", "A Bader charge is not an oxidation state: in a salt it's usually smaller, and in an alloy it also counts how the atoms share the space.", "Our own script averages the atoms' charges, and gives any maximum of the density on a bond between two like atoms of a non-metal or metalloid to those atoms.", "Electrons between the atoms, as in an electride, count as an atom's unless the density has a maximum there.", "The values leave out spin–orbit coupling.", "The remaining notes are on the crystal's structure and ground state.", "r²SCAN puts the magnetic metals Cr, Fe and Co too low in energy beside many of their compounds, so one that has been made can seem unstable, most of all where that element is among its competing phases.", "r²SCAN can give a metal moments that are too large, or that the real one lacks, and can choose the wrong order."], "values": {"mean_charges_e": {"Hf": 1.67, "Fe": 0.1, "Pd": -0.53, "As": -1.04}, "charges_of_unlike_sites_e": {"Hf1": 1.67, "Hf2": 1.63, "Hf3": 1.7, "Fe1": 0.14, "Fe2": 0.07, "Pd1": -0.43, "Pd2": -0.62, "As1": -0.9, "As2": -0.94, "As3": -1.06, "As4": -1.26}, "mean_basin_volumes_Å3": {"Hf": 13.8, "Fe": 12.6, "Pd": 18.5, "As": 21.6}}, "structure": {"cell": {"a": 6.562, "b": 3.822, "c": 7.572, "beta": 88.61}, "sites": [["Hf", "1a", 0, 0, 0], ["Hf", "1a", 0.494, 0, 0.8637], ["Hf", "1b", 0.5859, 0.5, 0.4977], ["Fe", "1a", 0.4369, 0, 0.22], ["Fe", "1b", 0.6545, 0.5, 0.1349], ["Pd", "1a", 0.9008, 0, 0.6182], ["Pd", "1b", 0.202, 0.5, 0.7435], ["As", "1a", 0.2936, 0, 0.5287], ["As", "1a", 0.8076, 0, 0.3027], ["As", "1b", 0.2744, 0.5, 0.082], ["As", "1b", 0.7853, 0.5, 0.8241]], "relaxed_in": "r²SCAN", "starting_structure": "a calculated one from the Open Quantum Materials Database"}, "ground_state": {"method": "r²SCAN", "program": "our DFT code", "energy_above_hull_meV_per_atom": 40, "magnetic_order": "ferromagnetic"}, "run_times": {"this_property": ["Our DFT code, r²SCAN single point with Bader charges (11 atoms, 480 k-points, spin-polarised): 2.4 min on 16 vCPUs (AMD EPYC)."]}}